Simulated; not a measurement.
{"formula": "La2Sb", "space_group": "I4/mmm", "property": "electron–phonon coupling and superconductivity", "method": {"name": "An attempt at harmonic phonons and their coupling to the electrons by linear response in r²SCAN, without spin–orbit coupling", "program": "dft", "known_error": "In our tests, several metals that have been made had an imaginary phonon in PBEsol, and of the 48 that didn't, three had one in r²SCAN."}, "notes": ["The run wasn't on the structure given, but on the one to which it relaxes again in r²SCAN without dispersion forces or moments."], "caution": "The crystal's structure or ground state is in some doubt; see the notes after the results.", "structure": {"cell": {"a": 4.602, "c": 18.406}, "sites": [["La", "4c", 0, 0.5, 0], ["La", "4e", 0, 0, 0.1813], ["Sb", "4e", 0, 0, 0.3637]], "relaxed_in": "r²SCAN+rVV10", "starting_structure": "a measured one from the Crystallography Open Database"}, "values": {"electron_phonon_coupling_lambda": null, "superconducting_temperature_K": null}, "measured": ["The measured superconducting critical temperature is 5.4 K, by magnetic susceptibility, on a polycrystal (Mizoguchi and Hosono, arXiv:1102.1230, 2011)."], "ground_state": {"method": "r²SCAN+rVV10", "program": "dft", "energy_above_hull_meV_per_atom": 0, "magnetic_order": "ferromagnetic", "kind_of_order_is_decided_in_this_method": false}, "notes_on_the_results": {"notes": ["No value is given. The ground state has moments, which a run in PBEsol didn't keep, and this calculation is of the crystal without them.", "Its phonons are real at the calculated wavevectors but come out imaginary between them, as they do in a crystal that is nearly unstable, or on a mesh that is too coarse. One such is 2.7i meV, at q = (0.5, 0.5, 0) in the reciprocal axes of the cell that is given, which may be a real instability or the interpolation's fault. There were 2 runs, in which the phonons' mesh, the k-points and the Fermi surface's mesh stood for supercells of the following widths. At 13, 27 and 81 Å, some phonons came out imaginary between the calculated wavevectors. At 18, 37 and 110 Å, the same happened. No larger mesh was tried, by our limits on a calculation's memory and time.", "The remaining notes are on the crystal's structure and ground state.", "The magnetic order is undecided, since the lowest states are too close to rank with confidence. DFT often gives a metal weak moments that the real one lacks, so this one's may not be real."]}, "run_times": {"this_property": ["r²SCAN single point, 2 runs (6 atoms): 9 s (75 k-points) and 14 s (512 k-points) on 4 vCPUs (AMD EPYC).", "r²SCAN relaxation (6 atoms, 243 k-points, 5 steps): 14 s on 4 vCPUs (AMD EPYC).", "r²SCAN DFPT electron–phonon coupling with its ground state, Boltzmann resistivity and Eliashberg equations, stopped early after an imaginary phonon (6 atoms, 72 k-points, 9-point q-mesh): 39 min on 16 vCPUs (AMD EPYC).", "r²SCAN DFPT electron–phonon coupling with its ground state, Boltzmann resistivity and Eliashberg equations, stopped early after an imaginary phonon (6 atoms, 200 k-points, 25-point q-mesh): 2.8 h on 60 vCPUs (Intel Xeon).", "Together these used 178 vCPU-hours."]}}